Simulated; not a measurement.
{"formula": "AgAlSeS", "space_group": "I2_12_12_1", "property": "orbital make-up of the electronic states", "method": {"name": "r²SCAN, with Löwdin's projections of the states", "program": "our DFT code", "known_error": "In our tests on 61 crystals, our DFT code and VASP agreed within 0.05 eV on a centre and 1 point on a share nine times in ten, but another choice of orbitals often changes a share by 10 to 60% of itself, and typically moves a centre by 0.1 eV, or by 0.3 for an early metal's d and 0.7 for a metal's p."}, "notes": ["Our DFT code projects the states on free atoms' orbitals, made orthogonal by Löwdin's method, and our own script averages over energy, so counts and shares are approximate.", "A shell's centre is the mean energy of the middle 80% of its filled states, over all its element's atoms, and its marks are the means around their 10% and 90% points. Its count includes its share of the bonds, so a formally empty shell has one too.", "Energies are from the valence-band top, and states are counted down to −12 eV, or −17 for Al 3p, Se 4p and S 3p. A shell may have gaps between its marks, so its centre is a mean and needn't be a level. Weight in a distant band can pull a mark far out, and the centre too.", "The shares of the highest filled and the lowest empty state are means over any states that are degenerate with them. Those within 0.3 eV can differ, since a flatter band nearby can outweigh that state.", "These states are calculated without spin–orbit coupling, which would split Se 4p.", "The remaining notes are on the crystal's structure and ground state.", "r²SCAN puts Cu's and Ag's filled d levels too high, so such a compound's gap is typically 0.6 to 1.1 eV too narrow, and can close."], "caution": "Some of these results are doubtful; see the notes after them.", "structure": {"cell": {"a": 5.763, "b": 5.96, "c": 10.63}, "sites": [["Ag", "4c", 0, 0.25, 0.1068], ["Al", "4c", 0, 0.25, 0.6213], ["Se", "4a", 0.2801, 0, 0.25], ["S", "4b", 0.25, 0.5515, 0]], "relaxed_in": "r²SCAN", "starting_structure": "a calculated one from the Open Quantum Materials Database"}, "values": {"filled_shells": {"Ag 4d": {"electrons_per_atom": 9.9, "centre_eV": -2.81, "lower_mark_eV": -4.0, "upper_mark_eV": -1.1}, "Al 3p": {"electrons_per_atom": 1.6, "centre_eV": null, "lower_mark_eV": null, "upper_mark_eV": -1.7}, "Se 4p": {"electrons_per_atom": 4.8, "centre_eV": -2.58, "lower_mark_eV": -4.9, "upper_mark_eV": -0.4}, "S 3p": {"electrons_per_atom": 4.8, "centre_eV": -3.14, "lower_mark_eV": -5.5, "upper_mark_eV": -0.7}}, "shares_within_0.3_eV_of_the_valence_band_top_percent": {"Se 4p": 38, "Ag 4d": 29, "S 3p": 28, "Al 3p": 2, "the rest": 3}, "shares_within_0.3_eV_of_the_conduction_band_bottom_percent": {"Al 3p": 3, "S 3p": 3, "Se 4p": 2, "Ag 4d": 1, "the rest": 91}, "shares_of_the_highest_filled_state_percent": {"Se 4p": 36, "S 3p": 34, "Ag 4d": 27, "Al 3p": 1, "the rest": 2}, "shares_of_the_lowest_empty_state_percent": {"Al 3p": 2, "Ag 4d": 1, "the rest": 97}}, "ground_state": {"method": "r²SCAN", "program": "our DFT code", "energy_above_hull_meV_per_atom": 4, "magnetic_order": "none"}, "notes_on_the_results": {"notes": ["Part of Al 3p lies far down, among the s bands, which pull its lower mark down to −13.0 eV, and can pull its centre too, which comes out at −6.32 eV, so neither is given as a value.", "The rest of the states lies in shells that aren't named, such as most elements' outer s, or in no orbital, as between the atoms. At the conduction-band bottom it is so large that the named shells are a poor description. Most metals' empty p shells aren't projected on, so their neighbours' counts and shares take in part of that weight."]}, "run_times": {"this_property": ["Our DFT code, r²SCAN single point with density of states (8 atoms, 5×5×5 k-mesh, 11×11×11 k-mesh for the density of states): 30 s on 16 vCPUs (Intel Xeon)."]}}